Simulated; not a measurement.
{"formula": "AgInTe2", "space_group": "I-42d", "property": "vacancy", "of": {"defect": "Te vacancy", "charge": 0}, "method": {"name": "r²SCAN+rVV10 supercell, relaxed in a fixed cell", "program": "dft", "known_error": "In 25 pure metals the vacancy's energy was 0.3 eV from the measured one on average and up to 1.1 eV off, and five vacancies other than O's in compounds with a gap were 0.2 to 1.1 eV too low; no alloy or metallic compound was checked, and of magnetic compounds only two oxides, whose O vacancies were 0.3 and 0.9 eV too high."}, "notes": ["It is in a supercell of 64 atoms that repeats every 13.0 Å.", "In the compound the chemical potential of Te is at most its element's, and wherever it is lower, the vacancy costs less by as much.", "Only the neutral defect was calculated, though in a crystal with a gap a charged one may cost less.", "The values leave out spin–orbit coupling.", "The remaining notes are on the crystal's structure and ground state.", "r²SCAN+rVV10 puts Cu's and Ag's filled d levels too high, so such a compound's gap is typically 0.6 to 1.1 eV too narrow, and can close.", "With spin–orbit coupling a gap in r²SCAN+rVV10 is usually too narrow, so it needn't be nearer the real one than the gap without."], "values": {"formation_energy_with_its_atom_put_in_its_element_eV": 2.15, "the_same_with_no_atom_moved_eV": 3.23, "element_as": "trigonal Te (space group P3_121)", "change_of_net_moment_muB": 0.0}, "structure": {"cell": {"a": 6.476, "c": 12.758}, "sites": [["Ag", "4a", 0, 0, 0], ["In", "4b", 0, 0, 0.5], ["Te", "8d", 0.2457, 0.25, 0.125]], "relaxed_in": "r²SCAN+rVV10", "starting_structure": "a measured one from the Crystallography Open Database"}, "ground_state": {"method": "r²SCAN+rVV10", "program": "dft", "energy_above_hull_meV_per_atom": 0, "magnetic_order": "none"}, "notes_on_the_results": {"notes": ["Relaxing moves the nearest atoms: 2 Ag by 0.61 Å outwards; 2 In by 0.60 Å inwards. The only distance that shortens by 0.4 Å or more, to under 3.6 Å, is In–In, from 4.55 to 3.07 Å.", "The crystal's gap in r²SCAN+rVV10 is 0.56 eV, and the vacancy leaves no level deep in it, and no free electrons or holes. Its filled levels lie in the valence band or near it, so any electrons that it frees lie that low, which doesn't rule out a deep donor.", "A learned potential (PET-OMat) gave DFT its first guess. It also pushed the atoms around this vacancy to look for other minima, and the lowest that it reached in that way led DFT to a higher form. From the undistorted crystal, DFT reached the same energy. Also relaxed: the same site from a pushed guess, 0.06 eV higher (its largest move is Ag's 1.15 Å and its shortest new contact is Ag–Ag at 2.80 Å)."]}, "run_times": {"this_property": ["The learned potential PET-OMat, relaxations of a supercell with a vacancy (63 atoms, 1 defect position): 44 s on 16 vCPUs (AMD EPYC).", "r²SCAN+rVV10 relaxation in a fixed cell, 4 runs (9 k-points): from 79 s (63 atoms, 5 steps) to 1.7 min (63 atoms, 7 steps) on 16 vCPUs (AMD EPYC), summing to 6.0 min.", "r²SCAN+rVV10 single point, 9 runs (63 atoms): from 37 s (9 k-points) to 97 s (9 k-points, spin-polarised) on 16 vCPUs (AMD EPYC), summing to 12 min.", "r²SCAN+rVV10 single point (8 atoms, 72 k-points): 11 s on 4 vCPUs (AMD EPYC).", "Together these used 5.0 vCPU-hours.", "Its runs, timed or not, include those on the perfect crystal, but not any shared ones behind its element's energy."]}}